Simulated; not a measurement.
{"formula": "Y3NiPt2Zn3", "space_group": "P-62m", "property": "phonon-limited electrical resistivity", "method": {"name": "Harmonic phonons and their coupling to the electrons by linear response in PBEsol, with spin–orbit coupling, and then the Boltzmann equation, whose result our own script scales to the converged plasma energy", "program": "dft", "known_error": "In our tests on 16 heavy metals it gave 0.6 to 1.3 times the measured resistivities, and typically 0.85 times."}, "notes": ["Ni and Pt are ordered here on sites with like surroundings, over which a real sample may mix them at random. The resistivity is the ordered model's. Scattering by disorder is left out, and can far outweigh the phonons', so the disordered alloy's may be many times higher.", "The mesh of phonons stands for a supercell 11 Å wide. The electrons' smearing of 0.4 eV, with which the phonons were calculated, can hide a weak charge-density wave. For the sums over the Fermi surface, the phonons and their coupling were interpolated onto a much denser mesh.", "The resistivity that is given without an axis is the inverse of the conductivity's mean over directions, the mean free path is a mean too, and the plasma energy a root mean square.", "Spin fluctuations are left out, and if they are strong here they would add to the resistivity.", "In our tests on 19 superconductors, which were without spin–orbit coupling, λ in PBEsol missed the value inferred from experiment by a factor of 1.4 on average.", "It's in PBEsol since we don't run r²SCAN's linear response with spin–orbit coupling."], "caution": "Some of these results are doubtful; see the notes after them.", "values": {"resistivity_300K_microohm_cm": 53, "resistivity_by_axis_300K_microohm_cm": {"a": 78, "c": 32}, "resistivity_rise_300K_percent_per_K": 0.35, "resistivity_77K_microohm_cm": 9.9, "resistivity_of_8nm_wire_along_best_of_three_axes_300K_microohm_cm": 36, "current_weighted_mean_free_path_300K_nm": 3.7, "drude_lifetime_300K_fs": 7.4, "electronic_thermal_conductivity_by_wiedemann_franz_300K_W_per_m_K": 14, "plasma_energy_eV": 3.5, "plasma_energy_by_axis_eV": {"a": 2.9, "c": 4.6}, "root_mean_square_fermi_speed_1e6_m_per_s": 0.34, "states_of_both_spins_at_fermi_level_per_eV_per_atom": 0.79, "electron_phonon_coupling_lambda": 0.55, "transport_electron_phonon_coupling": 0.56, "phonon_energy_below_which_half_of_the_transport_coupling_lies_meV": 13, "phonon_energy_below_which_half_of_the_resistivity_at_77K_lies_meV": 11}, "structure": {"cell": {"a": 7.157, "c": 3.826}, "sites": [["Y", "3f", 0.4032, 0, 0], ["Ni", "1a", 0, 0, 0], ["Pt", "2d", "1/3", "2/3", 0.5], ["Zn", "3g", 0.7684, 0, 0.5]], "relaxed_in": "r²SCAN", "starting_structure": "a guess, made by putting other elements into another crystal's structure, and relaxing or resizing it with learned potentials"}, "ground_state": {"method": "r²SCAN", "program": "dft", "energy_above_hull_meV_per_atom": 0, "magnetic_order": "none"}, "notes_on_the_results": {"notes": ["The values aren't for the structure given, but for the one to which it relaxes again in PBEsol without spin–orbit coupling, where its volume is 2.6% smaller.", "The density of states is averaged over much less than 0.1 eV, and a mean over that range differs from it.", "In μΩ cm, the resistivity is 1207 times the transport coupling, λ_tr, over the square of the plasma energy in eV, times 0.97 for how fully 300 K excites the phonons, and times 1.00 for the rest: the current favours the states that scatter least, and the bands change within kT of the Fermi level. The rise with temperature and the value at 77 K are by Ziman's formula, which at 77 K lay 10 to 80% above the full Boltzmann equation in our tests.", "The wire is a square one along c, the best of three directions at right angles, whose walls scatter every electron diffusely. Wires in other directions may differ: in our two tests on cubic metals, they gave up to 7% more in NiAl, and about twice as much in ReO₃.", "The mean free path isn't scaled to the converged plasma energy, and its convergence with the mesh for the Fermi surface wasn't checked. With an eighth of the points on the mesh for the Fermi surface, the resistivity comes out within 1%, and the wire's differs by 1%. The full mesh's density of states is within 3% of the converged one. The phonons' own mesh wasn't refined. At q = (0, 0, 0.5) and q = (0.5, 0, 0.5) in the reciprocal axes of the cell that is given, where a distortion would double the primitive cell, the phonons are merely interpolated, so an instability there could be missed."]}, "run_times": {"this_property": ["PBEsol single point, 2 runs (9 atoms): 12 s (96 k-points) and 22 s (637 k-points) on 4 vCPUs (Intel Xeon).", "PBEsol relaxation (9 atoms, 270 k-points, 5 steps): 27 s on 4 vCPUs (Intel Xeon).", "PBEsol+SOC DFPT electron–phonon coupling with its ground state, Boltzmann resistivity and Eliashberg equations (9 atoms, 324 k-points, 12-point q-mesh, 6,144-point fine k- and q-mesh): 47 min on 60 vCPUs (Intel Xeon).", "Together these used 47 vCPU-hours."]}}